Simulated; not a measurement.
{"formula": "SrNbO2N", "space_group": "Ima2", "property": "lattice thermal conductivity", "of": {"temperature_K": 300}, "method": {"name": "harmonic phonons by finite displacements in r²SCAN", "program": "Our DFT code for the forces and phonopy 4.13 for the interpolation, with our own scripts for the force constants and sums", "known_error": "In our tests of r²SCAN, 11 of 136 crystals with a measured structure had an imaginary mode, and in 7 crystals whose lowest mode was at 20i to 73i cm⁻¹, VASP's lay within 9 cm⁻¹ of it."}, "caution": "Some of these results are doubtful; see the notes after them.", "structure": {"cell": {"a": 5.705, "b": 5.731, "c": 8.059}, "sites": [["Sr", "4b", 0.25, 0.2464, 0], ["Nb", "4b", 0.25, 0.7353, 0.2469], ["O", "4a", 0, 0, 0.1993], ["O", "4b", 0.25, 0.6947, 0.9823], ["N", "4a", 0, 0, 0.7576]], "relaxed_in": "r²SCAN", "starting_structure": "a calculated one from the Open Quantum Materials Database"}, "values": {"conductivity_W_per_m_K": null}, "ground_state": {"method": "r²SCAN", "program": "our DFT code", "energy_above_hull_meV_per_atom": 10, "magnetic_order": "none"}, "notes_on_the_results": {"notes": ["No conductivity was calculated, since the Boltzmann equation needs every phonon to be real.", "There are imaginary modes at 2 of the 5 wavevectors that were calculated. The lowest calculated mode is 243i cm⁻¹ at Γ. It has 36% of its kinetic energy on O, 33% on Nb and 32% on N, and moves the atoms mostly along a. N moves furthest. So the crystal would distort at 0 K, unless zero-point motion prevents it. Heat can make such a structure stable, which harmonic phonons can't show.", "The remaining notes are on the crystal's structure and ground state.", "The crystal's relaxation began in space group C2 with 10 atoms in the primitive cell, and ended within 0.03 Å of the higher symmetry of space group Ima2.", "The crystal lies 10 meV per atom above another structure of this formula, one from OQMD in space group Ima2 too but with its atoms arranged differently.", "At its size, the gap in r²SCAN is typically 20 to 40% too narrow, by our tests, and can be under half the real one."]}, "run_times": {"this_property": ["Our DFT code, r²SCAN single point (10 atoms, 8×8×8 k-mesh): 25 s on 4 vCPUs (AMD EPYC).", "Our DFT code, r²SCAN single point, 78 runs: from 11 s (10 atoms, 8×8×8 k-mesh) to 33 s (20 atoms, 256 k-points) on 16 vCPUs (AMD EPYC), summing to 29 min.", "Our DFT code, r²SCAN DFPT permittivity and Born charges with their ground state (10 atoms, 192 k-points, 600-point k-mesh for the density and further k-points of its own for the field's response): 59 s on 16 vCPUs (AMD EPYC).", "phonopy, phonon spectrum and thermal properties from given force constants (10 atoms): 3 s on 4 vCPUs (AMD EPYC).", "phonopy, phonon density of states from given force constants (10 atoms): 2 s on 4 vCPUs (AMD EPYC).", "Together these used 8.0 vCPU-hours."]}}